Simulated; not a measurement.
{"formula": "BaNd2PtO5", "space_group": "P4/mbm", "property": "Bader charges", "method": {"name": "r²SCAN, with Bader's analysis of the density", "program": "our DFT code", "known_error": "In our tests on ten compounds of lanthanides with 4f in the core, our DFT code's charge on the lanthanide was 0.03 to 0.08 e higher than VASP's, and no other element's differed by more."}, "notes": ["Sites are numbered by element in the order of the structure's list, and are given only where an element's atoms differ by 0.05 e or more.", "A Bader charge is not an oxidation state: in a salt it's usually smaller, and in an alloy it also counts how the atoms share the space.", "Our own script averages the atoms' charges, and gives any maximum of the density on a bond between two like atoms of a non-metal or metalloid to those atoms.", "The values leave out spin–orbit coupling.", "The remaining notes are on the crystal's structure and ground state.", "Nd is calculated as trivalent, with its 4f electrons held in the core, so their moment and levels are left out. Its PAW file is pslibrary's, regenerated with an added f projector that was set by agreement with VASP.", "The gap in r²SCAN is usually too narrow, but the 4f levels that are left out, above all Pr's and Tb's, can really lie inside a wide gap, and make the real one narrower still.", "With spin–orbit coupling a gap in r²SCAN is usually too narrow, so it needn't be nearer the real one than the gap without.", "The ground state's values with spin–orbit coupling are our DFT code's without it, plus the changes that VASP finds in r²SCAN, since our DFT code can't add it with our PAW files that hold 4f electrons in the core."], "caution": "The crystal's structure or ground state is in some doubt; see the notes after the results.", "structure": {"cell": {"a": 6.781, "c": 5.937}, "sites": [["Ba", "2a", 0, 0, 0], ["Nd", "4h", 0.1732, 0.6732, 0.5], ["Pt", "2d", 0, 0.5, 0], ["O", "2b", 0, 0, 0.5], ["O", "8k", 0.3603, 0.8603, 0.2525]], "relaxed_in": "r²SCAN", "starting_structure": "a measured one from the Crystallography Open Database"}, "values": {"mean_charges_e": {"Ba": 1.55, "Nd": 2.15, "Pt": 0.69, "O": -1.31}, "charges_of_unlike_sites_e": {"O1": -1.44, "O2": -1.28}, "mean_basin_volumes_Å3": {"Ba": 23.1, "Nd": 15.6, "Pt": 18.8, "O": 12.7}}, "ground_state": {"method": "r²SCAN", "program": "our DFT code", "energy_above_hull_meV_per_atom": 0, "magnetic_order_without_4f_moments": "none"}, "notes_on_the_results": {"notes": ["The remaining notes are on the crystal's structure and ground state.", "The crystal's relaxation began in space group P-4b2 with 18 atoms in the primitive cell, and ended within 0.03 Å of the higher symmetry of space group P4/mbm.", "The ground state's band edges weren't searched for again with spin–orbit coupling, so its gap with that may be too wide."]}, "run_times": {"this_property": ["Our DFT code, r²SCAN single point with Bader charges (18 atoms, 128 k-points): 34 s on 4 vCPUs (AMD EPYC)."]}}